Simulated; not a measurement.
{"formula": "Ca5TiSn4(BO3)10", "space_group": "P-1", "property": "Bader charges", "method": {"name": "r²SCAN, with Bader's analysis of the density", "program": "our DFT code", "known_error": "In our tests on over 100 crystals, our DFT code's and VASP's mean charges of an element differed by 0.01 e in the median, and by about 0.3 e at most, in perchlorates, where our DFT code's match a calculation with all the electrons."}, "notes": ["A Bader charge is not an oxidation state: in a salt it's usually smaller, and in an alloy it also counts how the atoms share the space.", "Our own script averages the atoms' charges, and gives any maximum of the density on a bond between two like atoms of a non-metal or metalloid to those atoms.", "The values leave out spin–orbit coupling.", "The remaining notes are on the crystal's structure and ground state.", "In a wide-gap oxide of Ti, V, Nb, Ta, Mo or W, the gap in r²SCAN is typically 0 to 15% below the measured edge of absorption, by our tests."], "values": {"mean_charges_e": {"Ca": 1.67, "Ti": 2.44, "Sn": 2.66, "B": 2.42, "O": -1.52}, "mean_basin_volumes_Å3": {"Ca": 11.9, "Ti": 6.8, "Sn": 9.6, "B": 1.5, "O": 14.2}}, "structure": {"cell": {"a": 4.857, "b": 6.029, "c": 18.91, "alpha": 96.89, "beta": 97.36, "gamma": 90.03}, "sites": [["Ca", "1a", 0, 0, 0], ["Ca", "2i", 0.2019, 0.8021, 0.4006], ["Ca", "2i", 0.4033, 0.6017, 0.8044], ["Ti", "1e", 0.5, 0.5, 0], ["Sn", "2i", 0.1039, 0.9011, 0.1995], ["Sn", "2i", 0.3016, 0.6986, 0.6014], ["B", "2i", 0.0437, 0.4754, 0.0936], ["B", "2i", 0.1499, 0.3299, 0.3028], ["B", "2i", 0.247, 0.2733, 0.4955], ["B", "2i", 0.3483, 0.1271, 0.7051], ["B", "2i", 0.4464, 0.076, 0.8976], ["O", "2i", 0.0333, 0.414, 0.8442], ["O", "2i", 0.0569, 0.1623, 0.443], ["O", "2i", 0.0681, 0.1418, 0.7092], ["O", "2i", 0.1303, 0.6539, 0.693], ["O", "2i", 0.1578, 0.633, 0.9565], ["O", "2i", 0.1601, 0.3848, 0.5564], ["O", "2i", 0.242, 0.2165, 0.2429], ["O", "2i", 0.2537, 0.9625, 0.8462], ["O", "2i", 0.2755, 0.9493, 0.1083], ["O", "2i", 0.3201, 0.4578, 0.0848], ["O", "2i", 0.3374, 0.4409, 0.356], ["O", "2i", 0.366, 0.1983, 0.9574], ["O", "2i", 0.4406, 0.0143, 0.6452], ["O", "2i", 0.4653, 0.7611, 0.2416], ["O", "2i", 0.474, 0.7444, 0.5099]], "relaxed_in": "r²SCAN", "starting_structure": "a calculated one from the Materials Project"}, "ground_state": {"method": "r²SCAN", "program": "our DFT code", "energy_above_hull_meV_per_atom": 3, "magnetic_order": "none"}, "run_times": {"this_property": ["Our DFT code, r²SCAN single point with Bader charges (50 atoms, 72 k-points): 59 s on 16 vCPUs (AMD EPYC)."]}}